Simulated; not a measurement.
{"formula": "Cu2ZnGeSe4", "space_group": "I-4", "property": "relaxed structure and ground state", "method": {"name": "SCAN", "program": "VASP 6.6.1", "in_general": "The crystal is relaxed with density functional theory in VASP, a plane-wave PAW code, using SCAN, a meta-GGA functional, with spin. DFT starts from a learned potential's guess (PET-MAD or PET-OMat) where that lies near the starting structure, and from the starting structure too where the guess goes far. A few collinear magnetic orders are tried wherever a moment survives, and the relaxation keeps the starting symmetry unless such an order lowers it. All this is at 0 K, for perfectly ordered crystals, without zero-point energy, spin–orbit coupling, a Hubbard U or long-range dispersion forces. VASP gives the energies, forces and stresses, and our own optimiser moves the atoms and the cell, with the stress corrected for the finite cutoff."}, "structure": {"cell": {"a": 5.586, "c": 11.09}, "sites": [["Cu", "2a", 0, 0, 0], ["Cu", "2c", 0, 0.5, 0.25], ["Zn", "2b", 0, 0, 0.5], ["Ge", "2d", 0, 0.5, 0.75], ["Se", "8g", 0.2445, 0.2461, 0.1251]], "relaxed_in": "SCAN", "starting_structure": "a calculated one from the Open Quantum Materials Database", "before_relaxation": {"space_group": "I-4", "cell": {"a": 5.679, "c": 11.235}, "sites": [["Cu", "2a", 0, 0, 0], ["Cu", "2c", 0, 0.5, 0.25], ["Zn", "2b", 0, 0, 0.5], ["Ge", "2d", 0, 0.5, 0.75], ["Se", "8g", 0.2434, 0.2463, 0.1252]]}}, "values": {"volume_Å3_per_atom": 21.62, "density_g_per_cm3": 5.58, "formation_energy_eV_per_atom": -0.394, "band_gap_eV": 0.15, "least_direct_gap_eV": 0.15, "magnetic_order": "none"}, "notes_on_the_results": {"notes": ["Relaxed Cu₂ZnGeSe₄: space group I-4, 8 atoms in the primitive cell, 21.62 Å³ per atom, 5.58 g/cm³", "Neighbours: Cu1 has 4 Se at 2.38 Å [CuSe₄ tetrahedron]. Cu2 has 4 Se at 2.41 Å [CuSe₄ tetrahedron]. Zn has 4 Se at 2.44 Å [ZnSe₄ tetrahedron]. Ge has 4 Se at 2.42 Å [GeSe₄ tetrahedron]. Se has 2 Cu at 2.38 and 2.41 Å, 1 Ge at 2.42 Å and 1 Zn at 2.44 Å. The shortest Cu–Cu distance is 3.94 Å, Cu–Zn 3.94 Å, Cu–Ge 3.94 Å and Zn–Ge 3.94 Å.", "Formation energy: −0.394 eV per atom, from fcc Cu (space group Fm-3m), hcp Zn (space group P6_3/mmc), Ge (space group Fd-3m) and trigonal Se (space group P3_121).", "Magnetism: no moments survive from a start with parallel spins.", "Band gap (SCAN): 0.15 eV, direct, at Γ."]}, "run_times": {"this_calculation": ["The learned potential PET-MAD, first guess at the structure, which DFT may not use (8 atoms): 13 s on 4 vCPUs (AMD EPYC).", "VASP, SCAN single point, 2 runs (8 atoms): 3.1 min (32 k-points, spin-polarised, light settings) and 4.8 min (128 k-points) on 4 vCPUs (AMD EPYC).", "The learned potential PET-OMat, finite-difference Hessian to precondition DFT's relaxation (8 atoms): 9 s on 4 vCPUs (Intel Xeon).", "VASP, SCAN relaxation (8 atoms, 4×4×4 k-mesh, 3 steps): 4.0 min on 16 vCPUs (Intel Xeon).", "VASP, SCAN single point with band energies (8 atoms, 128 k-points, bands at 132 k-points): 5.6 min on 16 vCPUs (AMD EPYC).", "Together these used 3.1 vCPU-hours."]}}